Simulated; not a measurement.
{"formula": "MgRh", "space_group": "Pm-3m", "property": "phonon spectrum", "method": {"name": "harmonic phonons by finite displacements in r²SCAN", "program": "The DFT code for the forces and phonopy 4.13 for the interpolation, with our own scripts for the force constants and sums", "known_error": "In our tests on crystals that r²SCAN makes metals without moments, the entropy at 298 K was typically 2% from the measured one and at worst 13% too low (13 crystals), the highest optical frequency at Γ, without any longitudinal shift, typically 4% and at worst 14% (14), and the zone's boundary wasn't tested."}, "notes": ["The force constants are from frozen waves at 6 distinct wavevectors, on a superlattice that is at least 10 Å across.", "The electrons are smeared by 0.15 eV, which weakens any anomaly that comes from the Fermi surface.", "The sums over the modes are given whether or not the crystal survives to each temperature, and leave out anharmonicity, thermal expansion and the electrons' part.", "The k-points can move a metal's low modes far: in our tests a denser mesh raised one by half in one metal, and made a large imaginary one real in another.", "An instability that the Fermi surface causes between the calculated wavevectors could be missed, as could a weak one to a uniform strain.", "The Debye temperature is that of a Debye spectrum with the same mean frequency, and can lie far from the usual one, which rests on the sound waves.", "The dispersion's lines are in the reciprocal axes of the conventional cell, and run from Γ up to the wave that doubles the primitive cell. A point with * is interpolated, which is least sure for the lowest branches, and can make a real mode imaginary."], "structure": {"cell": {"a": 3.09}, "sites": [["Mg", "1a", 0, 0, 0], ["Rh", "1b", 0.5, 0.5, 0.5]], "relaxed_in": "r²SCAN", "starting_structure": "a measured one from the Crystallography Open Database"}, "values": {"has_imaginary_modes": false, "highest_frequency_cm-1": 332, "optical_frequencies_at_gamma_cm-1": [283, 283, 283], "frequencies_at_zone_boundary_cm-1": {"M": [82, 82, 150, 252, 328, 328], "X": [137, 137, 144, 256, 256, 332], "R": [144, 144, 144, 321, 321, 321]}, "dispersion_cm-1": {"(ζ, 0, 0)": {"ζ = 0": [0, 0, 0, 283, 283, 283], "ζ = 1/8*": [42, 42, 62, 280, 280, 289], "ζ = 1/4*": [85, 85, 109, 272, 272, 306], "ζ = 3/8*": [122, 122, 136, 262, 262, 324], "ζ = 1/2": [137, 137, 144, 256, 256, 332]}, "(ζ, ζ, 0)": {"ζ = 0": [0, 0, 0, 283, 283, 283], "ζ = 1/8*": [36, 59, 95, 278, 285, 288], "ζ = 1/4": [66, 111, 140, 264, 296, 302], "ζ = 3/8*": [80, 116, 143, 254, 318, 320], "ζ = 1/2": [82, 82, 150, 252, 328, 328]}, "(ζ, ζ, ζ)": {"ζ = 0": [0, 0, 0, 283, 283, 283], "ζ = 1/8*": [55, 55, 114, 281, 286, 286], "ζ = 1/4*": [104, 104, 139, 294, 296, 296], "ζ = 3/8*": [125, 135, 135, 312, 312, 316], "ζ = 1/2": [144, 144, 144, 321, 321, 321]}}, "density_of_states": {"bin_width_cm-1": 20, "percent_of_modes": [0, 0, 1, 3, 8, 12, 17, 8, 0, 0, 0, 0, 3, 12, 11, 13, 10]}, "mean_frequency_cm-1": 205, "mean_frequency_by_element_cm-1": {"Mg": 281, "Rh": 130}, "debye_temperature_of_the_mean_frequency_K": 394, "widest_gap_cm-1": 102, "branch_groups": [{"branches": 3, "range_cm-1": [0, 150], "kinetic_energy_percent": {"Rh": 93}}, {"branches": 3, "range_cm-1": [252, 332], "kinetic_energy_percent": {"Mg": 93}}], "zero_point_energy_meV_per_atom": 38.2, "vibrational_free_energy_meV_per_atom": {"50 K": 38, "100 K": 35, "200 K": 19, "298 K": -7, "600 K": -127, "1000 K": -346}, "vibrational_entropy_J_per_K_mol_atoms": {"50 K": 2.5, "100 K": 8.9, "200 K": 20.8, "298 K": 29.4, "600 K": 46.0, "1000 K": 58.6}, "isochoric_heat_capacity_J_per_K_mol_atoms": {"50 K": 5.7, "100 K": 13.3, "200 K": 20.4, "298 K": 22.7, "600 K": 24.3, "1000 K": 24.7}, "isochoric_specific_heat_at_298_K_J_per_g_K": 0.357, "mean_on_site_force_constant_N_per_m": {"Mg": 117, "Rh": 120}, "rms_displacement_along_one_axis_at_298_K_Å": {"Mg": 0.084, "Rh": 0.081}, "rms_displacement_along_one_axis_at_0_K_Å": {"Mg": 0.053, "Rh": 0.038}}, "ground_state": {"method": "r²SCAN", "program": "dft", "energy_above_hull_meV_per_atom": 0, "magnetic_order": "none"}, "notes_on_the_results": {"notes": ["The zone's boundary is listed only where a wave doubles the cell. The softest mode there has 86% of its kinetic energy on Rh and 14% on Mg. Rh moves furthest."]}, "run_times": {"this_property": ["r²SCAN single point (2 atoms, 8,192 k-points): 8 s on 4 vCPUs (AMD EPYC).", "r²SCAN single point, 7 runs: from 19 s (4 atoms, 4,096 k-points) to 42 s (8 atoms, 2,048 k-points) on 16 vCPUs (AMD EPYC), summing to 3.3 min.", "phonopy, phonon spectrum and thermal properties from given force constants (2 atoms): 2 s on 4 vCPUs (AMD EPYC).", "phonopy, phonon density of states from given force constants (2 atoms): 2 s on 4 vCPUs (AMD EPYC).", "phonopy, phonon dispersion from given force constants (2 atoms): 2 s on 4 vCPUs (AMD EPYC).", "Together these used 54 vCPU-minutes."]}}